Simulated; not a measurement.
{"formula": "(CH3NH3)2AgInBr6", "space_group": "P-3", "property": "effective masses", "method": {"name": "r²SCAN+rVV10 without spin–orbit coupling or phonons, as the bare bands' conductivity masses, averaged over each edge's carriers at 300 K", "program": "The DFT code and BoltzTraP2 26.3.1", "known_error": "We have no test on bands as narrow as its holes', whose masses depend strongly on the functional, and whose real carriers often hop as small polarons, while in our tests the electrons' masses of 12 semiconductors were 8% off HSE06's."}, "notes": ["A carrier's mass is the harmonic mean over directions.", "The distance to the next band is the least at one k-point, among the states within 0.1 eV of the edge.", "Spin–orbit coupling on its heavy atoms can change the masses markedly.", "Spin–orbit coupling splits a degenerate valence top, and can make the holes' density-of-states mass lighter.", "The remaining notes are on the crystal's structure and ground state.", "r²SCAN+rVV10 puts Cu's and Ag's filled d levels too high, so such a compound's gap is typically 0.6 to 1.1 eV too narrow, and can close."], "structure": {"cell": {"a": 7.582, "c": 7.081}, "sites": [["Ag", "1a", 0, 0, 0], ["In", "1b", 0, 0, 0.5], ["C", "2d", "1/3", "2/3", 0.1345], ["N", "2d", "1/3", "2/3", 0.3441], ["H", "6g", 0.1904, 0.5389, 0.0861], ["H", "6g", 0.2137, 0.6794, 0.3962], ["Br", "6g", 0.1219, 0.326, 0.7246]], "relaxed_in": "r²SCAN+rVV10", "starting_structure": "a calculated one from the Open Quantum Materials Database"}, "values": {"electron_mass_mₑ": 0.97, "electron_masses_by_direction_mₑ": {"in the ab plane": 0.71, "along c": 3.6}, "electron_density_of_states_mass_mₑ": 1.1, "effective_density_of_conduction_states_at_300_K_per_cm3": 3e+19, "conduction_bottom_at": "Γ", "distance_to_the_next_conduction_band_eV": 1.09, "hole_mass_mₑ": 4.0, "hole_masses_by_direction_mₑ": {"in the ab plane": 4.2, "along c": 3.7}, "hole_density_of_states_mass_mₑ": 7.7, "effective_density_of_valence_states_at_300_K_per_cm3": 5.4e+20, "valence_top_at": "Γ", "distance_to_the_next_valence_band_eV": 0.0}, "ground_state": {"method": "r²SCAN+rVV10", "program": "dft", "energy_above_hull_meV_per_atom": 30, "magnetic_order": "none"}, "notes_on_the_results": {"notes": ["Two bands meet at the valence top, to within 5 meV."]}, "run_times": {"this_property": ["r²SCAN+rVV10 single point with band energies, 5 runs (24 atoms, 36 k-points): from 9 s (bands at 28 k-points) to 43 s (bands at 320 k-points) on 16 vCPUs (Intel Xeon), summing to 1.7 min.", "BoltzTraP2, band interpolation and Boltzmann transport (24 atoms, 3 bands, 464 irreducible k-points): 3 s on 4 vCPUs (AMD EPYC).", "Together these used 27 vCPU-minutes."]}}